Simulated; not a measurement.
{"formula": "TiWP2", "space_group": "P-3m1", "property": "optical response and colour of a metal", "method": {"name": "r²SCAN", "program": "dft", "known_error": "In our tests on 21 metals, its reflectance near 633 nm missed the measured one by 4 percentage points in the median, but by 19 to 28 in copper, TiN and AuAl₂, and in an earlier test by 38 in VN."}, "notes": ["The spectrum is that of independent particles, without local fields or spin–orbit coupling. The free electrons' damping isn't calculated, but taken as 0.1 eV. The transitions between bands are smeared by 0.1 eV, and their lifetimes, which would smooth peaks and dips, are left out.", "A reflectance is a flat surface's at normal incidence, and the colour is that of its mirror reflection in daylight. They and ε are means over polarisations. The film is free-standing and has that mean ε, and the sunlight is AM1.5G. The sphere is far smaller than the wavelength, and a value for a range is a mean over photon energy. The dip is the lowest clear local minimum from 390 to 750 nm, and its place is only rough.", "The lowest plasmon is taken as the first energy at which ε₁ rises through zero with an ε₂ under 2, or under 5 if that zero is sharp. The strongest peak of energy loss can lie far higher. Over 8 eV ε₁ often grazes zero, so the plasmon can be many eV wide, and another zero could have counted. Its energy hasn't been tested against measurement."], "structure": {"cell": {"a": 3.235, "c": 6.498}, "sites": [["Ti", "1a", 0, 0, 0], ["W", "1b", 0, 0, 0.5], ["P", "2d", "1/3", "2/3", 0.2513]], "relaxed_in": "r²SCAN", "starting_structure": "a calculated one from the Alexandria database"}, "values": {"unscreened_plasma_energy_of_free_electrons_eV": 3.47, "least_unscreened_plasma_energy_over_polarisations_eV": 3.07, "polarisation_of_plasmon_and_onset": "across c", "lowest_plasmon_eV": 21.77, "interband_onset_eV": null, "reflectance_percent": {"450 nm": 47, "550 nm": 53, "633 nm": 57, "650 nm": 58}, "permittivity_at_633_nm": {"ε1": -2.6, "ε2": 24}, "dip_in_reflectance": {"wavelength_nm": 410, "reflectance_percent": 46}, "interband_ε2": {"0.5 eV": 51, "0.75 eV": 33, "1 eV": 34, "1.25 eV": 32, "1.5 eV": 33, "2 eV": 22, "3 eV": 15, "5 eV": 10}, "plasmonic_quality_−ε1/ε2_at_633_nm": 0.11, "colour_CIELAB": {"L*": 78, "a*": 1, "b*": 5, "C*": 6}, "sunlight_absorbed_by_an_opaque_piece_percent": 43, "daylight_through_a_10_nm_film_percent": 23, "width_of_hyperbolic_range_eV": 0.0, "absorption_of_a_small_sphere_in_water_um2_per_um3": {"400 to 700 nm": 13, "700 to 1350 nm": 4.2}, "mean_interband_ε2_from_800_to_2500_nm": 35}, "ground_state": {"method": "r²SCAN", "program": "dft", "energy_above_hull_meV_per_atom": 69, "magnetic_order": "none"}, "notes_on_the_results": {"notes": ["The free electrons' plasma energy is 3.47 eV (3.7 across c and 3.1 along c). The plasmon is given for light polarised across c, where the crystal conducts best. That polarisation's ε₁ first rises through zero at 0.82 eV, but with an ε₂ of 32 that is too damped to count as a plasmon. The lowest zero that is sharp, or has little loss, is the plasmon at 21.77 eV.", "Up to 8 eV, the mean ε₂ of the transitions between bands has a local peak of 12 at 5.6 eV. For light polarised across c, the ε₂ of the transitions between bands is already over 1 at 0.3 eV, the lowest energy that is looked at, so no onset is given. A clear window, in which it stays under 1 just above the plasmon, is looked for only where the plasmon lies under 5 eV.", "At 633 nm, by axis, ε is 1.6 + 19i across c and −11 + 35i along c. Depending on the polarisation, it reflects 51% across c and 68% along c, a contrast of 17 points.", "The absorption of a small sphere of it in water has no strong, clear peak between 0.5 and 5 eV, but rises to 37 μm² per μm³ by 5 eV. The sphere's plasmon needs ε₁ near −3.5 and a small ε₂.", "From 1.79 eV to 2.87 eV, ε₁ is negative for one polarisation and positive for another, and that is the widest of several such stretches. But to count as hyperbolic it has to be larger in size than ε₂ in both, and no such range is 0.05 eV wide. Within that stretch it comes nearest at 2.24 eV, where ε is 4.3 + 18i across c and −7.4 + 21i along c.", "The remaining notes are on the crystal's structure and ground state.", "The crystal lies 69 meV per atom above another structure of this formula, one from the Materials Project in space group Imm2."]}, "run_times": {"this_property": ["r²SCAN single point with independent-particle optics (4 atoms, 1,125 k-points, 48 bands, k·p interpolation between the k-points): 55 s on 4 vCPUs (Intel Xeon)."]}}